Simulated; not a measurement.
{"formula": "Mo2PtC", "space_group": "P-3m1", "property": "relaxed structure and formation energy", "method": {"name": "r²SCAN", "program": "dft", "known_error": "On alloys and other crystals with few anions or none in our tests, it missed measured formation enthalpies by 0.05 eV per atom and volumes by 1.5% on average. Its competing phases and elements may have used any of our builds. Put on one zero, their energies agreed within 0.13 meV per atom in nine of ten, but about one magnetic run in fifty ended in another state."}, "notes": ["A learned potential took the relaxation's first steps, and DFT finished it. No distortion of lower symmetry was looked for, except any that an order of spins or orbitals brings, so the crystal may be unstable against one.", "The values with spin–orbit coupling rest on a further run, with no atom moved. All the others leave it out.", "The hull is built from a list of measured and predicted phases of these elements, in the same method. Most of those were relaxed by a learned potential and then loosely by DFT, which in a few left the potential's cell as it was.", "In our tests the cohesive energies of 22 transition metals missed by 0.4 eV per atom on average, and a compound carries its elements' errors in proportion.", "The states at the Fermi level are averaged over about 0.1 eV.", "The formation energy is relative to bcc Mo, fcc Pt and graphite.", "Our list of phases has no other structure of this formula, so none was compared."], "values": {"formation_energy_eV_per_atom": -0.144, "energy_above_hull_meV_per_atom": 109, "cohesive_energy_eV_per_atom": 6.28, "band_gap_eV": 0.0, "states_at_fermi_level_per_eV_per_atom": 0.71, "unenhanced_sommerfeld_coefficient_mJ_per_K2_per_mol_of_atoms": 1.68, "density_g_per_cm3": 12.79, "volume_Å3_per_atom": 12.95, "magnetic_order": "none", "formation_energy_with_spin_orbit_eV_per_atom": -0.141, "band_gap_with_spin_orbit_eV": 0.0, "states_at_fermi_level_with_spin_orbit_per_eV_per_atom": 0.73, "dimensions_of_bonding": 3, "is_polar": false, "nearest_neighbours_Å": {"Mo–C": 2.11, "Mo–Pt": 2.81}, "neighbours": {"Mo": "3 C at 2.11 Å, 3 Pt at 2.81 Å and 9 Mo (6 at 2.92 and 3 at 3.05 Å)", "Pt": "6 Mo at 2.81 Å and 6 Pt at 2.92 Å [cuboctahedron]", "C": "6 Mo at 2.11 Å [CMo₆ octahedron]"}, "lowest_mixture_of_other_formulas": [{"formula": "MoC", "space_group": "P-6m2", "share_of_atoms": 0.5, "formation_energy_eV_per_atom": -0.159, "structure_is_from": "the Materials Project"}, {"formula": "MoPt", "space_group": "Pmma", "share_of_atoms": 0.5, "formation_energy_eV_per_atom": -0.348, "structure_is_from": "the Materials Project"}], "energy_above_that_mixture_meV_per_atom": 109}, "structure": {"cell": {"a": 2.915, "c": 7.039}, "sites": [["Mo", "2d", "1/3", "2/3", 0.3192], ["Pt", "1a", 0, 0, 0], ["C", "1b", 0, 0, 0.5]], "relaxed_in": "r²SCAN", "before_relaxation": {"source": "a calculated one from the Alexandria database", "space_group": "P-3m1", "cell": {"a": 2.938, "c": 7.069}, "sites": [["Mo", "2d", "1/3", "2/3", 0.319], ["Pt", "1a", 0, 0, 0], ["C", "1b", 0, 0, 0.5]]}}, "notes_on_the_results": {"notes": ["Through its 3 C, Mo shares edges with 3 Mo, and corners with 9 Mo (Mo–C–Mo 87 to 180°). That count leaves out Pt.", "No lower state came from starting with parallel or opposed spins."]}, "run_times": {"relaxation_and_ground_state": ["The learned potential PET-MAD, first guess at the structure, which DFT may not use (4 atoms): 11 s on 4 vCPUs (AMD EPYC).", "r²SCAN single point, 10 runs: from 4 s (4 atoms, 576 k-points, light settings) to 22 s (8 atoms, 288 k-points, spin-polarised, light settings) on 4 vCPUs (AMD EPYC), summing to 92 s.", "r²SCAN relaxation (4 atoms, 882 k-points, 6 steps): 9 s on 4 vCPUs (AMD EPYC).", "r²SCAN relaxation (4 atoms, 4,608 k-points, 4 steps): 11 s on 16 vCPUs (AMD EPYC).", "r²SCAN single point with band energies (4 atoms, 882 k-points, bands at 449 k-points): 15 s on 4 vCPUs (AMD EPYC).", "r²SCAN single point with density of states (4 atoms, 3,087 k-points): 14 s on 4 vCPUs (AMD EPYC).", "r²SCAN+SOC single point with density of states (4 atoms, 3,087 k-points): 13 s on 16 vCPUs (AMD EPYC).", "Together these used 16 vCPU-minutes."]}}